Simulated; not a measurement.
{"formula": "GaSe", "space_group": "P6_3mc", "property": "effective masses", "method": {"name": "r²SCAN+rVV10 without spin–orbit coupling or phonons, as the bare bands' conductivity masses, averaged over each edge's carriers at 300 K", "program": "The DFT code and BoltzTraP2 26.3.1", "known_error": "In our tests against HSE06 with spin–orbit coupling, r²SCAN's mean masses were 8% off for the electrons of 12 semiconductors and 13% off for the holes of nine, which were mostly too light."}, "notes": ["A carrier's mass is the harmonic mean over directions.", "The distance to the next band is the least at one k-point, among the states within 0.1 eV of the edge.", "The remaining notes are on the crystal's structure and ground state.", "The gap in r²SCAN+rVV10 is typically 20 to 30% too narrow, by our tests."], "values": {"electron_mass_mₑ": 0.29, "electron_masses_by_direction_mₑ": {"in the ab plane": 0.28, "along c": 0.32}, "electron_density_of_states_mass_mₑ": 0.4, "effective_density_of_conduction_states_at_300_K_per_cm3": 6.4e+18, "conduction_bottom_at": "Γ", "distance_to_the_next_conduction_band_eV": 0.01, "hole_mass_mₑ": 0.38, "hole_masses_by_direction_mₑ": {"in the ab plane": 1.6, "along c": 0.15}, "hole_density_of_states_mass_mₑ": 0.74, "effective_density_of_valence_states_at_300_K_per_cm3": 1.6e+19, "valence_top_at": "Γ", "distance_to_the_next_valence_band_eV": 0.35}, "measured": ["Measured on GaSe (hexagonal, P63/mmc): electron mass 1.6 m_e (along c).", "Measured on GaSe (phase not stated): electron mass 0.5 m_e (in the basal plane).", "Measured on GaSe (hexagonal, P63/mmc): electron mass 0.5 m_e (in the basal plane).", "Measured on GaSe (phase not stated): electron mass 1.6 m_e (along c).", "Measured on GaSe (phase not stated): electron mass 0.17 m_e (in the basal plane, direct-gap conduction band minimum).", "Measured on GaSe (phase not stated): electron mass 0.3 m_e (along c, direct-gap conduction band minimum).", "Measured on GaSe (P63mc): hole mass 1.33 m_e (film, 2 layers, in the basal plane, room-temperature ARPES).", "Measured on GaSe (P63mc): hole mass 1.17 m_e (film, 3 layers, in the basal plane, room-temperature ARPES).", "Measured on GaSe (P63mc): hole mass 2.16 m_e (film, 1 layer, in the basal plane, room-temperature ARPES)."], "structure": {"cell": {"a": 3.755, "c": 32.187}, "sites": [["Ga", "2a", 0, 0, 0], ["Ga", "2a", 0, 0, 0.0755], ["Ga", "2b", "1/3", "2/3", 0.2496], ["Ga", "2b", "1/3", "2/3", 0.3252], ["Se", "2a", 0, 0, 0.2137], ["Se", "2a", 0, 0, 0.3611], ["Se", "2b", "1/3", "2/3", 0.464], ["Se", "2b", "1/3", "2/3", 0.6115]], "relaxed_in": "r²SCAN+rVV10", "starting_structure": "a measured one from the Crystallography Open Database"}, "ground_state": {"method": "r²SCAN+rVV10", "program": "dft", "energy_above_hull_meV_per_atom": 0, "magnetic_order": "none"}, "run_times": {"this_property": ["r²SCAN+rVV10 single point with band energies, 6 runs (16 atoms, 36 k-points): from 18 s (bands at 32 k-points) to 2.1 min (bands at 320 k-points) on 16 vCPUs, summing to 6.8 min.", "BoltzTraP2, band interpolation and Boltzmann transport (16 atoms, 8 bands, 371 irreducible k-points): 34 s on 4 vCPUs (AMD EPYC).", "Together these used 1.9 vCPU-hours."]}}